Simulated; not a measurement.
{"formula": "Ag2MgSiS4", "space_group": "I-4", "property": "electric field gradients and quadrupole couplings", "method": {"name": "r²SCAN", "program": "dft", "known_error": "In our tests on 74 crystals, 83 quadrupole couplings of various elements lay typically 10% from the measured ones, and within 25% four times in five, though small ones can be far off."}, "notes": ["The gradients are for atoms at rest. Vzz is the tensor's principal value of largest size. A coupling is the size of eQVzz/h, for the isotope's tabulated quadrupole moment Q (Stone, IAEA, INDC(NDS)-0833, 2021). A site's number counts its element's sites in the structure's order.", "The remaining notes are on the crystal's structure and ground state.", "r²SCAN puts Cu's and Ag's filled d levels too high, so such a compound's gap is typically 0.6 to 1.1 eV too narrow, and can close."], "structure": {"cell": {"a": 5.713, "c": 10.619}, "sites": [["Ag", "2a", 0, 0, 0], ["Ag", "2c", 0, 0.5, 0.25], ["Mg", "2b", 0, 0, 0.5], ["Si", "2d", 0, 0.5, 0.75], ["S", "8g", 0.2089, 0.276, 0.6348]], "relaxed_in": "r²SCAN", "starting_structure": "a calculated one from the Alexandria database"}, "values": {"sites": {"Ag1": {"Vzz_1e21_V_per_m2": -0.193, "asymmetry": 0.0}, "Ag2": {"Vzz_1e21_V_per_m2": 9.11, "asymmetry": 0.0}, "Mg": {"Vzz_1e21_V_per_m2": -0.38, "asymmetry": 0.0, "Vzz_axis": "along c", "isotope": "25Mg", "quadrupole_coupling_size_MHz": 1.83, "highest_NQR_line_MHz": 0.549}, "Si": {"Vzz_1e21_V_per_m2": -0.04, "asymmetry": 0.0}, "S": {"Vzz_1e21_V_per_m2": 10.3, "asymmetry": 0.05, "isotope": "33S", "quadrupole_coupling_size_MHz": 17.3, "highest_NQR_line_MHz": 8.66}}}, "ground_state": {"method": "r²SCAN", "program": "dft", "energy_above_hull_meV_per_atom": 6, "magnetic_order": "none"}, "run_times": {"this_property": ["r²SCAN single point with electric field gradients (8 atoms, 245 k-points): 12 s on 4 vCPUs (Intel Xeon)."]}}